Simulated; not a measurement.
{"formula": "Zr4GaC2Sb", "space_group": "P-6m2", "property": "electric field gradients and quadrupole couplings", "method": {"name": "r²SCAN", "program": "dft", "known_error": "In our tests on 74 crystals, 83 quadrupole couplings of various elements lay typically 10% from the measured ones, and within 25% four times in five, though small ones can be far off."}, "notes": ["The gradients are for atoms at rest. Vzz is the tensor's principal value of largest size. A coupling is the size of eQVzz/h, for the isotope's tabulated quadrupole moment Q (Stone, IAEA, INDC(NDS)-0833, 2021). A site's number counts its element's sites in the structure's order.", "Spin–orbit coupling is left out, which can move the gradients at and beside Sb. In our tests it moved some heavy elements' by next to nothing, and Bi's in Bi₂Se₃ by over half.", "At Zr1, Zr2, Ga and C, a coarser mesh of k-points may change the gradient by up to a quarter, or by 0.04 × 10²¹ V/m² where it is small."], "structure": {"cell": {"a": 3.382, "c": 14.121}, "sites": [["Zr", "2g", 0, 0, 0.3354], ["Zr", "2h", "1/3", "2/3", 0.1588], ["Ga", "1a", 0, 0, 0], ["C", "2i", "2/3", "1/3", 0.2471], ["Sb", "1d", "1/3", "2/3", 0.5]], "relaxed_in": "r²SCAN", "starting_structure": "a calculated one from the Open Quantum Materials Database"}, "values": {"sites": {"Zr1": {"Vzz_1e21_V_per_m2": 2.95, "asymmetry": 0.0, "isotope": "91Zr", "quadrupole_coupling_size_MHz": 12.6, "highest_NQR_line_MHz": 3.77}, "Zr2": {"Vzz_1e21_V_per_m2": 3.07, "asymmetry": 0.0, "isotope": "91Zr", "quadrupole_coupling_size_MHz": 13.1, "highest_NQR_line_MHz": 3.92}, "Ga": {"Vzz_1e21_V_per_m2": -17.4, "asymmetry": 0.0, "isotope": "69Ga", "quadrupole_coupling_size_MHz": 71.9, "highest_NQR_line_MHz": 35.9}, "C": {"Vzz_1e21_V_per_m2": 0.13, "asymmetry": 0.0}, "Sb": {"Vzz_1e21_V_per_m2": -24.4, "asymmetry": 0.0, "Vzz_axis": "along c", "isotope": "121Sb", "quadrupole_coupling_size_MHz": 320, "highest_NQR_line_MHz": 96.1}}}, "ground_state": {"method": "r²SCAN", "program": "dft", "energy_above_hull_meV_per_atom": 50, "magnetic_order": "none"}, "notes_on_the_results": {"notes": ["By Löwdin's projections, Sb's p orbital along the axis of Vzz holds 1.35 electrons, and the two across it 1.11 each on average. These counts move charge from anions to cations, so they compare only between sites with like neighbours, and to about 0.03 electron. In our tests such counts followed large changes of a gradient, but not always those of about 10%."]}, "run_times": {"this_property": ["r²SCAN single point with electric field gradients (8 atoms, 3,456 k-points): 18 s on 16 vCPUs (AMD EPYC).", "r²SCAN single point with electric field gradients (8 atoms, 1,805 k-points): 26 s on 4 vCPUs (AMD EPYC).", "r²SCAN single point (8 atoms, 900 k-points): 25 s on 4 vCPUs (AMD EPYC).", "Together these used 8.2 vCPU-minutes."]}}